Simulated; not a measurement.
{"formula": "YIrGaAl4", "space_group": "P4/mmm", "property": "optical response and colour of a metal", "method": {"name": "r²SCAN", "program": "dft", "known_error": "In our tests on 21 metals, its reflectance near 633 nm missed the measured one by 4 percentage points in the median, but by 19 to 28 in copper, TiN and AuAl₂, and in an earlier test by 38 in VN."}, "notes": ["The spectrum is that of independent particles, without local fields or spin–orbit coupling. The free electrons' damping isn't calculated, but taken as 0.1 eV. The transitions between bands are smeared by 0.1 eV, and their lifetimes, which would smooth peaks and dips, are left out.", "A reflectance is a flat surface's at normal incidence, and the colour is that of its mirror reflection in daylight. They and ε are means over polarisations. The film is free-standing and has that mean ε, and the sunlight is AM1.5G. The sphere is far smaller than the wavelength, and a value for a range is a mean over photon energy. The dip is the lowest clear local minimum from 390 to 750 nm, and its place is only rough.", "The lowest plasmon is taken as the first energy at which ε₁ rises through zero with an ε₂ under 2, or under 5 if that zero is sharp. The strongest peak of energy loss can lie far higher. Over 8 eV ε₁ often grazes zero, so the plasmon can be many eV wide, and another zero could have counted. Its energy hasn't been tested against measurement."], "structure": {"cell": {"a": 4.271, "c": 6.902}, "sites": [["Y", "1a", 0, 0, 0], ["Ir", "1b", 0, 0, 0.5], ["Ga", "1c", 0.5, 0.5, 0], ["Al", "4i", 0, 0.5, 0.3064]], "relaxed_in": "r²SCAN", "starting_structure": "a calculated one from the Open Quantum Materials Database"}, "values": {"unscreened_plasma_energy_of_free_electrons_eV": 4.63, "least_unscreened_plasma_energy_over_polarisations_eV": 3.2, "polarisation_of_plasmon_and_onset": "across c", "lowest_plasmon_eV": 16.31, "interband_onset_eV": null, "reflectance_percent": {"450 nm": 53, "550 nm": 50, "633 nm": 49, "650 nm": 50}, "permittivity_at_633_nm": {"ε1": 3.1, "ε2": 17}, "dip_in_reflectance": {"wavelength_nm": 410, "reflectance_percent": 44}, "interband_ε2": {"0.5 eV": 26, "0.75 eV": 25, "1 eV": 22, "1.25 eV": 21, "1.5 eV": 23, "2 eV": 17, "3 eV": 13, "5 eV": 13}, "colour_CIELAB": {"L*": 76, "a*": -1, "b*": -2, "C*": 2}, "sunlight_absorbed_by_an_opaque_piece_percent": 45, "daylight_through_a_10_nm_film_percent": 25, "width_of_hyperbolic_range_eV": 0.0, "absorption_of_a_small_sphere_in_water_um2_per_um3": {"400 to 700 nm": 15, "700 to 1350 nm": 5.9}, "mean_interband_ε2_from_800_to_2500_nm": 23}, "ground_state": {"method": "r²SCAN", "program": "dft", "energy_above_hull_meV_per_atom": 35, "magnetic_order": "none"}, "notes_on_the_results": {"notes": ["The free electrons' plasma energy is 4.63 eV (5.2 across c and 3.2 along c). The plasmon is given for light polarised across c, where the crystal conducts best. That polarisation's ε₁ first rises through zero at 1.36 eV, but with an ε₂ of 20 that is too damped to count as a plasmon. The lowest zero that is sharp, or has little loss, is the plasmon at 16.31 eV.", "Up to 8 eV, the mean ε₂ of the transitions between bands has a local peak of 13 at 5.2 eV. For light polarised across c, the ε₂ of the transitions between bands is already over 1 at 0.3 eV, the lowest energy that is looked at, so no onset is given. A clear window, in which it stays under 1 just above the plasmon, is looked for only where the plasmon lies under 5 eV.", "Between 0.5 and 5 eV, a small sphere of it in water absorbs with its most prominent peak at 2.92 eV, where its cross-section for each volume is 25 μm² per μm³ and ε is −1.1 + 9.5i for the polarisation that absorbs most. By 5 eV that cross-section has risen further, to 41. The sphere's plasmon needs ε₁ near −3.5 and a small ε₂.", "From 3.86 eV to 5.11 eV, ε₁ is negative for one polarisation and positive for another, and that is the widest of several such stretches. But to count as hyperbolic it has to be larger in size than ε₂ in both, and no such range is 0.05 eV wide. Within that stretch it comes nearest at 4.28 eV, where ε is 2.8 + 8.9i across c and −4.6 + 9.1i along c."]}, "run_times": {"this_property": ["r²SCAN single point with independent-particle optics (7 atoms, 490 k-points, 245-point k-mesh for the optics, 76 bands, k·p interpolation between the k-points): 35 s on 4 vCPUs (AMD EPYC)."]}}